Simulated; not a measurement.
{"formula": "KVO2(SeO4)·H2O", "space_group": "P2_1/c", "property": "elastic stiffness", "method": {"name": "r²SCAN, from the stresses under strains of about 1% with the atoms relaxed, at 0 K", "program": "dft", "known_error": "In our tests of r²SCAN on semiconductors and insulators without moments, the bulk modulus was typically 6% from the measured one (167 crystals), and the shear modulus 4%, mostly too high (57)."}, "notes": ["The constants are the independent ones, in Voigt's notation, with x along a and y in the plane of a and b.", "The first three moduli are a polycrystal's, as Hill's means of Reuss's and Voigt's bounds, and they give the sound speeds and the Debye temperature. The hydrostatic bulk modulus is a single crystal's, in the limit of zero pressure. The minimum conductivity is Cahill's estimate of what vibrations alone would carry in the same solid fully disordered, at high temperature, and isn't the crystal's.", "An elastically stable crystal can still have unstable vibrations.", "The remaining notes are on the crystal's structure and ground state.", "In a chromate or an alkali metal's vanadate, the gap in r²SCAN can be too wide, as four were by 15 to 23% in our tests."], "structure": {"cell": {"a": 7.375, "b": 10.554, "c": 10.266, "beta": 131.83}, "sites": [["K", "4e", 0.1652, 0.0718, 0.2425], ["V", "4e", 0.4205, 0.0889, 0.7526], ["H", "4e", 0.0582, 0.618, 0.0279], ["H", "4e", 0.0501, 0.6657, 0.8791], ["Se", "4e", 0.3999, 0.6978, 0.3616], ["O", "4e", 0.0462, 0.1571, 0.587], ["O", "4e", 0.1885, 0.7024, 0.8002], ["O", "4e", 0.2587, 0.5588, 0.268], ["O", "4e", 0.3017, 0.5485, 0.582], ["O", "4e", 0.3705, 0.0374, 0.5825], ["O", "4e", 0.3807, 0.1866, 0.9259], ["O", "4e", 0.4816, 0.2319, 0.2273]], "relaxed_in": "r²SCAN", "starting_structure": "a calculated one from the Materials Project"}, "values": {"bulk_modulus_GPa": 38.3, "shear_modulus_GPa": 19.1, "young_modulus_GPa": 49.2, "poisson_ratio": 0.29, "elastically_stable": true, "elastic_constants_GPa": {"C11": 71.1, "C12": 27.9, "C13": 23.5, "C22": 68.6, "C23": 17.6, "C33": 75.1, "C44": 16.9, "C55": 21.0, "C66": 16.0, "C15": -6.9, "C25": -6.2, "C35": -4.8, "C46": -6.8}, "density_g_per_cm3": 3.16, "hydrostatic_bulk_modulus_GPa": 37.4, "bulk_modulus_bounds_GPa": [37.4, 39.2], "shear_modulus_bounds_GPa": [17.8, 20.5], "universal_anisotropy_index": 0.81, "bulk_over_shear_modulus": 2.0, "young_moduli_along_x_y_z_GPa": [55.3, 56.1, 65.9], "linear_compressibilities_along_x_y_z_per_TPa": [8.02, 9.69, 9.02], "longitudinal_sound_speed_km_per_s": 4.5, "transverse_sound_speed_km_per_s": 2.46, "mean_sound_speed_km_per_s": 2.75, "debye_temperature_K": 353, "minimum_lattice_thermal_conductivity_W_per_m_K": 0.98}, "ground_state": {"method": "r²SCAN", "program": "dft", "energy_above_hull_meV_per_atom": 8, "magnetic_order": "none"}, "run_times": {"this_property": ["r²SCAN relaxation in a fixed cell for the elastic constants, 9 runs (48 atoms, 36 k-points): from 14 s (2 steps) to 1.7 min (8 steps) on 16 vCPUs, summing to 9.6 min."]}}